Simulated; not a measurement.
{"formula": "La2CoZnIn", "space_group": "P4/mmm", "property": "magnetic ground state among collinear orders", "method": {"name": "r²SCAN", "program": "dft", "known_error": "On metals of V to Ni other than oxides and halides in our tests, it told rightly whether a magnet has a net moment or is an antiferromagnet in 82 of 96, made strong magnets' net moments 14% too large on average, and gave moments to 13 of 22 that have no magnetic order. Its competing phases and elements may have used any of our builds. Put on one zero, their energies agreed within 0.13 meV per atom in nine of ten, but about one magnetic run in fifty ended in another state."}, "notes": ["r²SCAN puts the magnetic metals Cr, Fe and Co too low in energy beside many of their compounds, so one that has been made can seem unstable, most of all where that element is among its competing phases."], "values": {"magnetic_order": "none", "kind_of_order_is_decided_in_this_method": true, "net_moment_μB_per_formula_unit": 0.0}, "structure": {"cell": {"a": 5.185, "c": 4.761}, "sites": [["La", "2e", 0, 0.5, 0.5], ["Co", "1b", 0, 0, 0.5], ["Zn", "1a", 0, 0, 0], ["In", "1c", 0.5, 0.5, 0]], "relaxed_in": "r²SCAN", "starting_structure": "a calculated one from the Alexandria database"}, "ground_state": {"method": "r²SCAN", "program": "dft", "energy_above_hull_meV_per_atom": 147}, "notes_on_the_results": {"notes": ["No lower state came from starting with parallel or opposed spins. The first, coarse run had moments, which died in the relaxation."]}}